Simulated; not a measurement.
{"formula": "MnPSe3", "space_group": "R-3", "property": "relaxed structure and ground state", "method": {"name": "revPBE", "program": "dft", "in_general": "The crystal is relaxed with density functional theory in a plane-wave PAW code, using revPBE, a GGA functional, with spin. DFT starts from a learned potential's guess (PET-MAD or PET-OMat) where that lies near the starting structure, and from the starting structure too where the guess goes far. A few collinear magnetic orders are tried wherever a moment survives, and the relaxation keeps the starting symmetry unless such an order lowers it. All this is at 0 K, for perfectly ordered crystals, without zero-point energy, spin–orbit coupling, a Hubbard U or long-range dispersion forces."}, "caution": "Some of these results are doubtful; see the notes after them.", "values": {"volume_Å3_per_atom": 34.49, "density_g_per_cm3": 3.11, "formation_energy_eV_per_atom": -0.289, "band_gap_eV": 1.17, "least_direct_gap_eV": 1.27, "magnetic_order": "antiferromagnetic", "net_spin_moment_μB_per_formula_unit": 0.0, "largest_atomic_spin_moment_μB": 4.29}, "structure": {"cell": {"a": 6.463, "c": 28.602}, "sites": [["Mn", "6c", 0, 0, 0.1667], ["P", "6c", 0, 0, 0.4607], ["Se", "18f", 0.0014, 0.3347, 0.2264]], "relaxed_in": "revPBE", "starting_structure": "a calculated one from the Materials Project", "before_relaxation": {"space_group": "R-3", "cell": {"a": 6.4, "c": 20.716}, "sites": [["Mn", "6c", 0, 0, 0.1676], ["P", "6c", 0, 0, 0.4464], ["Se", "18f", 0.0017, 0.3378, 0.2488]]}}, "notes_on_the_results": {"notes": ["Relaxed MnPSe₃: space group R-3, 10 atoms in the primitive cell, 34.49 Å³ per atom, 3.11 g/cm³", "Neighbours: Mn has 6 Se at 2.75 Å [MnSe₆ octahedron, angles 86 to 95°]. P has 3 Se at 2.22 Å and 1 P at 2.25 Å. Se has 1 P at 2.22 Å and 2 Mn at 2.75 Å. The shortest Mn–Mn distance is 3.73 Å.", "The strongest bonds, judged by their lengths, form layers, and the shortest contact between those is Se–Se at 6.48 Å.", "DFT ends in this structure from a learned potential's guess, which lay near the starting structure.", "Formation energy: −0.289 eV per atom, from α-Mn (space group I-43m, taken as ferrimagnetic, unlike the real metal), black P (space group Cmce; measured enthalpies usually start from red P or else from white P, which lies higher) and trigonal Se (space group P3_121).", "Magnetism: antiferromagnetic, with no net moment. Spins are opposed in all of the Mn–Mn pairs at 3.73 Å. The spins form alternating (101) layers, 1.8 to 3.7 Å apart. The moments within atomic spheres, whose radii are about 0.4 of each atom's shortest bond and so grow with it, are Mn ±4.29 μB.", "This is the lowest state found from 13 collinear starts. On the structure relaxed from parallel spins, rougher runs with fewer k-points give the states these energies in meV per Mn, by the share of Mn–Mn pairs that are opposed: this order (all at 3.74 Å and all at 9.55 Å), −66; all at 3.74 Å and none at 9.55 Å, −66; 1/3 at 3.74 Å and all at 9.55 Å, −43; 1/3 at 3.74 Å and none at 9.55 Å, −43; parallel, 0. With each relaxed and with the full k-points, this state lies 68 meV per Mn below parallel spins. The list leaves out further states, from −34 up.", "Band gap (revPBE): 1.17 eV, indirect, from a point near k = (0.29, −0.14, 0.5) to a point near k = (0.33, 0.33, 0.25). The least direct gap is 1.27 eV, at a point near k = (0.33, 0.33, 0.25). Here k is in the reciprocal axes of the conventional cell."], "on_the_method": {"caveats": ["Its layers, chains or molecules are all but unbound in this functional, so its volume probably depends on where the relaxation stopped."]}}, "run_times": {"this_calculation": ["revPBE single point, 12 runs (spin-polarised): from 5 s (10 atoms, 32 k-points, light settings) to 19 s (10 atoms, 196 k-points, light settings) on 4 vCPUs (AMD EPYC), summing to 2.2 min.", "revPBE single point, 4 runs (spin-polarised): from 5 s (20 atoms, 98 k-points, light settings) to 13 s (10 atoms, 200 k-points) on 16 vCPUs, summing to 37 s.", "revPBE relaxation, 4 runs (10 atoms, spin-polarised): from 7 s (108 k-points, 2 steps) to 50 s (196 k-points, 15 steps) on 16 vCPUs, summing to 73 s.", "revPBE relaxation (10 atoms, 32 k-points, spin-polarised, 7 steps): 21 s on 4 vCPUs (AMD EPYC).", "revPBE single point with band energies, 2 runs (10 atoms, 108 k-points, spin-polarised): 23 s (bands at 62 k-points) and 27 s (bands at 52 k-points) on 16 vCPUs.", "revPBE single point with band energies (10 atoms, 108 k-points, bands at 15 k-points, spin-polarised): 21 s on 4 vCPUs (AMD EPYC).", "Together these used 54 vCPU-minutes."]}}